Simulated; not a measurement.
{"formula": "Sr2PtAu3", "space_group": "Pmm2", "property": "plasma frequency and Fermi velocity", "method": {"name": "r²SCAN", "program": "The DFT code and BoltzTraP2 26.3.1", "known_error": "In our tests on 28 metals, its plasma frequencies missed the measured ones by 13% in the median and were mostly too high, most of all in the magnets Fe and FeSn, at 1.7 and 2.6 times the measured."}, "notes": ["BoltzTraP2 interpolated the bands from 1512 irreducible k-points. The sums over the Fermi surface are at 300 K, without spin–orbit coupling. The plasma frequency is Drude's, unscreened. All electrons are taken to have one mean free path λ, which isn't calculated. Correlations that make electrons heavier are left out."], "values": {"plasma_frequency_eV": 4.48, "rms_fermi_velocity_1e5_m_per_s": 7.69, "resistivity_times_mean_free_path_1e-16_ohm_m2": 19.6, "lowest_plasma_frequency_eV": 3.57, "highest_plasma_frequency_eV": 5.03, "resistivity_times_mean_free_path_along_best_axis_1e-16_ohm_m2": 14.9, "resistivity_times_mean_free_path_along_worst_axis_1e-16_ohm_m2": 36.3}, "structure": {"cell": {"a": 3.991, "b": 4.641, "c": 8.119}, "sites": [["Sr", "1a", 0, 0, 0], ["Sr", "1b", 0, 0.5, 0.4743], ["Pt", "1c", 0.5, 0, 0.3174], ["Au", "1c", 0.5, 0, 0.6447], ["Au", "1d", 0.5, 0.5, 0.1565], ["Au", "1d", 0.5, 0.5, 0.8209]], "relaxed_in": "r²SCAN", "starting_structure": "a calculated one from the Alexandria database"}, "ground_state": {"method": "r²SCAN", "program": "dft", "energy_above_hull_meV_per_atom": 63, "magnetic_order": "none"}, "notes_on_the_results": {"notes": ["The plasma frequency is 5.03 eV along b, 4.70 along c and 3.57 along a, with a root mean square of 4.48. On their own k-mesh, these sums have 0.32 states per eV and atom at the Fermi level.", "The resistivity times λ is 14.9 × 10⁻¹⁶ Ω m² along b, 17.2 along c and 36.3 along a, with a harmonic mean of 19.6."]}, "run_times": {"this_property": ["r²SCAN single point with band energies (6 atoms, 280 k-points, bands at 92 k-points): 53 s on 4 vCPUs (Intel Xeon).", "r²SCAN single point with band energies, 6 runs (6 atoms, 280 k-points): from 14 s (bands at 240 k-points) to 49 s (bands at 1,512 k-points) on 16 vCPUs (Intel Xeon), summing to 2.6 min.", "BoltzTraP2, band interpolation and Boltzmann transport, 4 runs (6 atoms, 4 bands): from 8 s (92 irreducible k-points) to 25 s (1,512 irreducible k-points) on 4 vCPUs (AMD EPYC), summing to 51 s.", "Together these used 48 vCPU-minutes."]}}